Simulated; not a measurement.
{"formula": "ZnFe(PO4)2", "space_group": "P2_1/m", "property": "phonon spectrum", "method": {"name": "harmonic phonons by finite displacements in r²SCAN+U", "program": "The DFT code for the forces and phonopy 4.13 for the interpolation, with our own scripts for the force constants and sums", "known_error": "In our tests on crystals that r²SCAN makes magnetic metals, the highest optical frequency at Γ, without any longitudinal shift, was typically 4% from the measured one and at worst 19% (12 crystals), but it gave a stable ferromagnet (hcp Co) a large imaginary mode in two programs."}, "notes": ["The force constants are from frozen waves at 8 distinct wavevectors, on a superlattice that is at least 9 Å across. The softest waves were calculated again with more k-points.", "The electrons are smeared by 0.15 eV, which weakens any anomaly that comes from the Fermi surface.", "On a superlattice under 10 Å across the displacements may be off by 5% or more, since it has few of the long waves on which they rest.", "The sums over the modes are given whether or not the crystal survives to each temperature, and leave out anharmonicity, thermal expansion, the electrons' part and the spins' part.", "The k-points can move a metal's low modes far: in our tests a denser mesh raised one by half in one metal, and made a large imaginary one real in another.", "An instability that the Fermi surface causes between the calculated wavevectors could be missed, as could a weak one to a uniform strain.", "The Debye temperature is that of a Debye spectrum with the same mean frequency, and can lie far from the usual one, which rests on the sound waves.", "The dispersion's lines are in the reciprocal axes of the conventional cell, and run from Γ up to the wave that doubles the primitive cell. A point with * is interpolated, which is least sure for the lowest branches, and can make a real mode imaginary. On a superlattice under 10 Å across, a low mode with * can be off by half or more, as one was in our test of HfVGe.", "Wavevectors q are in the reciprocal axes of the conventional cell.", "The remaining notes are on the crystal's structure and ground state.", "r²SCAN+U can choose the wrong magnetic order, or give one to a crystal that really has none."], "caution": "Some of these results are doubtful; see the notes after them.", "values": {"has_imaginary_modes": false, "highest_frequency_cm-1": 1073, "optical_frequencies_at_gamma_cm-1": [61, 93, 98, 103, 115, 127, 136, 150, 153, 159, 170, 176, 180, 186, 192, 220, 222, 224, 228, 230, 235, 256, 266, 289, 290, 295, 296, 298, 298, 306, 317, 340, 359, 362, 378, 387, 411, 452, 462, 472, 476, 486, 488, 506, 512, 525, 525, 526, 549, 568, 592, 608, 610, 892, 901, 903, 913, 920, 929, 932, 946, 949, 956, 1006, 1023, 1032, 1041, 1060, 1071], "frequencies_at_zone_boundary_cm-1": {"q = (0, 0, 1/2)": [44, 45, 54, 56, 92, 103, 106, 110, 122, 136, 149, 152, 163, 171, 176, 179, 188, 198, 205, 217, 222, 232, 235, 235, 244, 253, 282, 289, 290, 292, 293, 298, 327, 340, 346, 349, 360, 378, 387, 412, 456, 462, 468, 479, 482, 488, 510, 511, 522, 523, 535, 541, 579, 583, 608, 610, 894, 898, 908, 914, 925, 928, 933, 939, 950, 963, 1008, 1018, 1029, 1046, 1054, 1071], "q = (0, 1/2, 0)": [61, 61, 87, 87, 91, 91, 119, 119, 155, 155, 167, 167, 176, 176, 188, 188, 191, 191, 207, 207, 211, 211, 231, 231, 257, 257, 273, 273, 286, 286, 312, 312, 324, 324, 352, 352, 359, 359, 393, 393, 466, 466, 478, 478, 486, 486, 499, 499, 521, 521, 539, 539, 592, 592, 602, 602, 890, 890, 906, 906, 926, 926, 941, 941, 957, 957, 1014, 1014, 1037, 1037, 1062, 1062], "q = (1/2, 0, 0)": [61, 74, 96, 104, 116, 117, 118, 122, 138, 147, 153, 161, 164, 184, 188, 196, 197, 197, 208, 212, 215, 217, 224, 229, 234, 248, 278, 278, 285, 286, 287, 287, 304, 309, 358, 371, 371, 384, 388, 418, 465, 469, 476, 479, 489, 489, 509, 509, 522, 525, 535, 549, 572, 580, 592, 598, 900, 900, 908, 912, 918, 918, 932, 937, 944, 965, 1013, 1021, 1036, 1054, 1057, 1073], "q = (1/2, 0, 1/2)": [65, 76, 84, 87, 96, 109, 128, 129, 138, 145, 163, 171, 175, 180, 187, 195, 204, 208, 212, 212, 213, 219, 222, 227, 244, 259, 265, 273, 279, 280, 283, 288, 327, 335, 344, 351, 358, 385, 387, 417, 465, 475, 478, 481, 490, 493, 508, 509, 524, 525, 535, 549, 579, 581, 589, 591, 900, 908, 910, 911, 918, 918, 935, 938, 942, 969, 1006, 1032, 1035, 1036, 1063, 1071], "q = (0, 1/2, 1/2)": [70, 70, 87, 87, 107, 107, 111, 111, 159, 159, 168, 168, 179, 179, 186, 186, 190, 190, 205, 205, 213, 213, 232, 232, 258, 258, 268, 268, 279, 279, 298, 298, 343, 343, 346, 346, 365, 365, 392, 392, 466, 466, 478, 478, 488, 488, 501, 501, 525, 525, 536, 536, 595, 595, 599, 599, 895, 895, 906, 906, 930, 930, 939, 939, 956, 956, 1015, 1015, 1035, 1035, 1061, 1061], "q = (1/2, 1/2, 1/2)": [90, 90, 108, 108, 122, 122, 140, 140, 166, 166, 170, 170, 182, 182, 185, 185, 193, 193, 205, 205, 214, 214, 234, 234, 245, 245, 252, 252, 284, 284, 291, 291, 333, 333, 345, 345, 374, 374, 403, 403, 476, 476, 486, 486, 490, 490, 504, 504, 528, 528, 531, 531, 579, 579, 592, 592, 894, 894, 907, 907, 928, 928, 938, 938, 960, 960, 1019, 1019, 1040, 1040, 1060, 1060], "q = (1/2, 1/2, 0)": [91, 91, 103, 103, 130, 130, 150, 150, 153, 153, 171, 171, 177, 177, 179, 179, 193, 193, 208, 208, 213, 213, 234, 234, 239, 239, 257, 257, 274, 274, 303, 303, 313, 313, 361, 361, 376, 376, 402, 402, 474, 474, 488, 488, 491, 491, 501, 501, 527, 527, 531, 531, 574, 574, 597, 597, 889, 889, 908, 908, 926, 926, 939, 939, 959, 959, 1019, 1019, 1041, 1041, 1063, 1063]}, "dispersion_cm-1": {"(ζ, 0, 0)": {"ζ = 0": [0, 0, 0, 61, 93, 98, 103, 115, 127, 136, 150, 153, 159, 170, 176, 180, 186, 192, 220, 222, 224, 228, 230, 235, 256, 266, 289, 290, 295, 296, 297, 298, 306, 317, 340, 359, 362, 378, 387, 411, 452, 461, 472, 476, 486, 488, 506, 512, 525, 525, 526, 549, 568, 592, 608, 610, 892, 901, 903, 913, 920, 929, 932, 946, 949, 956, 1006, 1023, 1032, 1041, 1060, 1071], "ζ = 1/4*": [34, 51, 84, 85, 96, 110, 113, 116, 134, 144, 148, 158, 165, 173, 186, 191, 194, 194, 210, 211, 218, 222, 229, 233, 243, 258, 283, 285, 285, 287, 294, 296, 303, 316, 354, 358, 371, 382, 387, 415, 460, 463, 474, 476, 488, 489, 507, 511, 523, 525, 530, 551, 573, 585, 594, 608, 895, 902, 903, 915, 916, 926, 930, 942, 946, 961, 1009, 1024, 1033, 1047, 1059, 1072], "ζ = 1/2": [61, 74, 96, 104, 116, 117, 118, 122, 138, 147, 153, 161, 164, 184, 188, 196, 197, 197, 208, 212, 215, 217, 224, 229, 234, 248, 278, 278, 285, 286, 287, 287, 304, 309, 358, 371, 371, 384, 388, 418, 465, 469, 476, 479, 489, 489, 509, 509, 522, 525, 535, 549, 572, 580, 592, 598, 900, 900, 908, 912, 918, 918, 932, 937, 944, 965, 1013, 1021, 1036, 1054, 1057, 1073]}, "(0, ζ, 0)": {"ζ = 0": [0, 0, 0, 61, 93, 98, 103, 115, 127, 136, 150, 153, 159, 170, 176, 180, 186, 192, 220, 222, 224, 228, 230, 235, 256, 266, 289, 290, 295, 296, 297, 298, 306, 317, 340, 359, 362, 378, 387, 411, 452, 461, 472, 476, 486, 488, 506, 512, 525, 525, 526, 549, 568, 592, 608, 610, 892, 901, 903, 913, 920, 929, 932, 946, 949, 956, 1006, 1023, 1032, 1041, 1060, 1071], "ζ = 1/4*": [29, 49, 62, 82, 91, 103, 122, 125, 142, 143, 146, 147, 165, 169, 178, 185, 189, 193, 213, 216, 217, 225, 230, 234, 263, 265, 272, 273, 287, 296, 308, 313, 317, 318, 344, 355, 359, 371, 387, 404, 457, 468, 471, 476, 486, 490, 498, 515, 516, 525, 529, 546, 577, 595, 604, 608, 892, 894, 905, 907, 923, 929, 934, 947, 949, 959, 1008, 1021, 1033, 1041, 1060, 1067], "ζ = 1/2": [61, 61, 87, 87, 91, 91, 119, 119, 155, 155, 167, 167, 176, 176, 188, 188, 191, 191, 207, 207, 211, 211, 231, 231, 257, 257, 273, 273, 286, 286, 312, 312, 324, 324, 352, 352, 359, 359, 393, 393, 466, 466, 478, 478, 486, 486, 499, 499, 521, 521, 539, 539, 592, 592, 602, 602, 890, 890, 906, 906, 926, 926, 941, 941, 957, 957, 1014, 1014, 1037, 1037, 1062, 1062]}, "(0, 0, ζ)": {"ζ = 0": [0, 0, 0, 61, 93, 98, 103, 115, 127, 136, 150, 153, 159, 170, 176, 180, 186, 192, 220, 222, 224, 228, 230, 235, 256, 266, 289, 290, 295, 296, 297, 298, 306, 317, 340, 359, 362, 378, 387, 411, 452, 461, 472, 476, 486, 488, 506, 512, 525, 525, 526, 549, 568, 592, 608, 610, 892, 901, 903, 913, 920, 929, 932, 946, 949, 956, 1006, 1023, 1032, 1041, 1060, 1071], "ζ = 1/4*": [26, 28, 43, 66, 79, 103, 107, 116, 124, 136, 149, 152, 161, 171, 175, 180, 187, 194, 214, 219, 220, 231, 231, 241, 246, 261, 286, 289, 290, 293, 295, 298, 319, 330, 340, 359, 360, 378, 387, 411, 454, 462, 470, 478, 484, 488, 508, 512, 523, 524, 530, 546, 572, 589, 608, 610, 893, 899, 906, 913, 922, 930, 930, 942, 950, 960, 1007, 1021, 1030, 1044, 1057, 1071], "ζ = 1/2": [44, 45, 54, 56, 92, 103, 106, 110, 122, 136, 149, 152, 163, 171, 176, 179, 188, 198, 205, 217, 222, 232, 235, 235, 244, 253, 282, 289, 290, 292, 293, 298, 327, 340, 346, 349, 360, 378, 387, 412, 456, 462, 468, 479, 482, 488, 510, 511, 522, 523, 535, 541, 579, 583, 608, 610, 894, 898, 908, 914, 925, 928, 933, 939, 950, 963, 1008, 1018, 1029, 1046, 1054, 1071]}}, "density_of_states": {"bin_width_cm-1": 100, "percent_of_modes": [6, 19, 19, 11, 10, 12, 1, 0, 3, 11, 8]}, "mean_frequency_cm-1": 455, "mean_frequency_by_element_cm-1": {"Zn": 170, "Fe": 233, "P": 573, "O": 489}, "debye_temperature_of_the_mean_frequency_K": 873, "widest_gap_cm-1": 277, "branch_groups": [{"branches": 40, "range_cm-1": [0, 418], "kinetic_energy_percent": {"O": 61, "Zn": 15, "Fe": 14, "P": 11}}, {"branches": 12, "range_cm-1": [452, 551], "kinetic_energy_percent": {"O": 77, "P": 19}}, {"branches": 4, "range_cm-1": [568, 612], "kinetic_energy_percent": {"O": 70, "P": 26}}, {"branches": 10, "range_cm-1": [889, 969], "kinetic_energy_percent": {"O": 75, "P": 25}}, {"branches": 6, "range_cm-1": [1005, 1073], "kinetic_energy_percent": {"O": 68, "P": 32}}], "zero_point_energy_meV_per_atom": 84.6, "vibrational_free_energy_meV_per_atom": {"50 K": 84, "100 K": 83, "200 K": 75, "298 K": 61, "600 K": -16, "1000 K": -170}, "vibrational_entropy_J_per_K_mol_atoms": {"50 K": 1.0, "100 K": 4.1, "200 K": 11.0, "298 K": 17.1, "600 K": 30.8, "1000 K": 42.6}, "isochoric_heat_capacity_J_per_K_mol_atoms": {"50 K": 2.4, "100 K": 6.9, "200 K": 13.2, "298 K": 17.0, "600 K": 22.0, "1000 K": 23.7}, "isochoric_specific_heat_at_298_K_J_per_g_K": 0.654, "mean_on_site_force_constant_N_per_m": {"Zn": 155, "Fe": 225, "P": 806, "O": 311}, "rms_displacement_along_one_axis_at_298_K_Å": {"Zn": 0.095, "Fe": 0.08, "P": 0.077, "O": 0.096}, "rms_displacement_along_one_axis_at_0_K_Å": {"Zn": 0.045, "Fe": 0.041, "P": 0.042, "O": 0.059}, "rms_displacement_by_axis_at_298_K_Å": {"Zn": {"a": 0.101, "b": 0.092, "c": 0.093}, "Fe": {"a": 0.083, "b": 0.077, "c": 0.08}, "P": {"a": 0.082, "b": 0.076, "c": 0.072}, "O": {"a": 0.095, "b": 0.1, "c": 0.094}}}, "structure": {"cell": {"a": 4.802, "b": 5.834, "c": 9.756, "beta": 90.25}, "sites": [["Zn", "2e", 0.0822, 0.25, 0.2188], ["Fe", "2e", 0.4352, 0.25, 0.7219], ["P", "2e", 0.6031, 0.25, 0.407], ["P", "2e", 0.8819, 0.25, 0.9059], ["O", "2e", 0.1935, 0.25, 0.8772], ["O", "2e", 0.2898, 0.25, 0.3889], ["O", "2e", 0.6672, 0.25, 0.5612], ["O", "2e", 0.8397, 0.25, 0.0596], ["O", "4f", 0.2725, 0.5478, 0.166], ["O", "4f", 0.2548, 0.541, 0.6629]], "relaxed_in": "r²SCAN+U (U = 2.5 eV on Fe)", "starting_structure": "a calculated one from the Alexandria database"}, "ground_state": {"method": "r²SCAN+U", "program": "dft", "energy_above_hull_meV_per_atom": 101, "magnetic_order": "ferromagnetic"}, "notes_on_the_results": {"notes": ["The zone's boundary is listed only where a wave doubles the cell. The softest mode there has 38% of its kinetic energy on O, 25% on Zn, 19% on Fe and 18% on P, and moves the atoms mostly along a.", "It's calculated as a metal, without LO–TO splitting, so if the real crystal has a gap, the top of each band of modes may be too low.", "The forces are those of its calculated ferromagnetic order at 0 K.", "The remaining notes are on the crystal's structure and ground state.", "The ground state's Fermi level lies about 0.4 eV below a gap of about 2.1 eV, with 2 holes between them for every 24 atoms.", "The crystal comes out as a metal with its U, which suits insulators: a U favours moments, and an order of charges or orbitals that would open a gap can be missed."]}, "run_times": {"this_property": ["r²SCAN+U single point, 206 runs (spin-polarised): from 32 s (24 atoms, 192 k-points) to 7.8 min (48 atoms, 192 k-points) on 16 vCPUs, summing to 8.6 h.", "phonopy, phonon spectrum and thermal properties from given force constants (24 atoms): 3 s on 4 vCPUs (AMD EPYC).", "phonopy, phonon density of states from given force constants (24 atoms): 2 s on 4 vCPUs (AMD EPYC).", "phonopy, phonon dispersion from given force constants (24 atoms): 2 s on 4 vCPUs (AMD EPYC).", "Together these used 138 vCPU-hours."]}}